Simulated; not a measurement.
{"title": "SiH₃CH₃(g) → SiH₃* + CH₃*, at two bonded surface atoms (bare Si and bare Si) on otherwise H-covered Si(110)", "sort": "dissociative adsorption", "process": "epitaxy on Si from the vapour, or its doping, pretreatment or contamination", "equation": "SiH₃CH₃(g) → SiH₃* + CH₃*", "surface": "H-covered Si(110): unreconstructed. Each dangling bond bears H, except at the reacting site. The site is two bonded surface atoms (Si and Si), which are bare. What it costs to uncover a site isn't counted. In the equation, * marks a group on the surface.", "molecules": ["methylsilane"], "series": [{"series": "dissociative adsorption, as the reaction changes (crystal: Si; face: (110); cover of the other sites: H; at two bonded surface atoms (bare Si and bare Si))", "what_changes": "the reaction", "here": "SiH₃CH₃(g) → SiH₃* + CH₃*"}, {"series": "dissociative adsorption, as the face changes (reaction: SiH₃CH₃(g) → SiH₃* + CH₃*; crystal: Si; cover of the other sites: H)", "what_changes": "the face", "here": "(110), at two bonded surface atoms (bare Si and bare Si)"}, {"series": "dissociative adsorption, as the crystal changes (reaction: SiH₃CH₃(g) → SiH₃* + CH₃*; face: (110); cover of the other sites: H; site: two bonded surface atoms)", "what_changes": "the crystal", "here": "Si, at two bonded surface atoms (bare Si and bare Si)"}, {"series": "dissociative adsorption, as the site changes (reaction: SiH₃CH₃(g) → SiH₃* + CH₃*; crystal: Si; face: (110); cover of the other sites: H)", "what_changes": "the site", "here": "at two bonded surface atoms (bare Si and bare Si)"}], "method": {"slab": "The slab has 5 atomic layers, and was built at the bulk's r²SCAN+rVV10 lattice constants. Its lowest layer is held, as is the underside's ending of H. The top's reconstruction and cover were chosen, and weren't tested against others. For this record DFT relaxed all but the 24 held atoms of the slab's 82 (Si₆₀H₂₂), in a periodic cell of 11.53 by 10.87 Å at 90° (1.25 nm²) that is 27.5 Å high.", "dft": "Plane-wave PAW DFT in our DFT code, with a cutoff of 510 eV (around which the plane waves fade out), a 2×2 mesh of k-points shifted from Γ by 0.5 and 0.5 of a step, Gaussian smearing of 0.02 eV and a dipole correction. Each gas is one molecule in a box, at the same cutoff. Structures were converged on r²SCAN+rVV10's own forces, to 0.03 eV/Å unless a doubt says otherwise, by our optimiser, in which a learned potential only chooses the next point. Each energy is then a single point with a search for lower electronic states, magnetic ones included. The values in HSE06-D3(BJ), rev-vdW-DF2 and RPBE are such single points on r²SCAN+rVV10's structures, and not those methods' own minima or saddles. RPBE has no dispersion term, so can put a state that dispersion binds, as it does a large adsorbed molecule, far too high.", "search": "Paths were searched with the potential PET-MAD (PET-MAD-S 1.6, learned from r²SCAN without spin), with D3(BJ) added. From 2 choices of reacting atoms it relaxed 100 poses with the bonds half made, tried to climb from 7 of them to saddles, and drove the bonds from 10 other starts, and found 6 paths, repeats included. One of the lowest paths was then tried in DFT. Each saddle has a negative curvature in DFT, and was followed down on both sides. A lower path, or another reaction altogether, may exist. Any barrier between the gas and the path's start wasn't searched for in DFT.", "clusters": "A value “on a cluster” is the slab's in HSE06-D3(BJ), plus the named method's less HSE06-D3(BJ)'s on CH18Si7, which is cut from each structure around the reacting atoms, with H on its 10 cut bonds. A gas is its own cluster. Those runs are our DFT code's, all-electron and scalar-relativistic, with the functionals in x2c-TZVPPall with added diffuse functions, and with no counterpoise correction. CCSD(T) is on restricted Hartree–Fock orbitals, with a frozen core and frozen natural orbitals, in x2c-TZVPPall, and MP2 adds the step to x2c-QZVPPall with diffuse functions, without extrapolating. Whatever the cluster leaves out, such as most of a molecule's binding by dispersion, stays the hybrid's. As a test of the cut, the change from r²SCAN+rVV10 to HSE06-D3(BJ) in the barrier differs by 0.03 eV between cluster and slab, or 2% of that value.", "zero_point_terms": "They are harmonic, from the vibrations of 16 atoms at and around the reacting bonds, with all the others held. Each is for r²SCAN+rVV10's own states, and needn't suit a method whose value is between others.", "warnings": "The optimiser's points go through the program's interface for dynamics, which can warn of a trajectory's energy whenever the search jumps to an unrelated structure. A real change of electronic state at a given structure shows against its single point, and is then listed as a doubt."}, "known_errors": ["This sort of step missed our check against measurements. Against 3 measured activation energies of hydrides' and HCl's sticking on Si(001) and Ge(001), with zero-point terms added and the lowest of our mechanisms for each, r²SCAN+rVV10 was off by 0.33 eV on average (98% of their mean size), and too low in each. On the same structures the error was 0.26 eV (77%) in HSE06-D3(BJ), 0.21 eV (62%) in rev-vdW-DF2, 0.19 eV (57%) in RPBE. An apparent activation energy of sticking is only a rough measure of the saddle's energy from the gas.", "In 94 random steps of this kind, a second search with two to four times the tries found a path more than 0.1 eV lower, or one with no barrier, in 6, where barriers averaged 1.0 eV. Six slower ones hadn't ended, and neither search can find a mechanism that wasn't among its routes.", "On our structures, mostly of non-metals, VASP's single points repeated 133 of r²SCAN+rVV10's barriers to 0.008 eV on average (1% of their mean size), and 159 reaction energies to 0.012 eV (1%). A finer k-mesh moved such values by under 0.01 eV on average (under 1%), and by 0.17 eV at most.", "Energies are electronic ones, extrapolated to no smearing, with no zero-point, thermal or entropy terms and no spin–orbit coupling. They hold for this slab and coverage, and the slab's size wasn't varied for this case."], "reacting_bonds": {"site_and_mechanism": "SiH₃ goes to a surface Si atom and CH₃ to the other", "bonds_to_form": ["Si83–Si2", "C84–Si5"], "bonds_to_break": ["Si83–C84"]}, "outcome": "One saddle was found on the path.", "values": [{"quantity": "barrier", "definition": "The energy of the saddle less that of the adsorbed complex. The path itself starts 0.30 eV above the latter, and no barrier between those two was calculated.", "eV": {"r²SCAN+rVV10": 1.29, "CCSD(T) on a cluster": 1.42, "HSE06-D3(BJ)": 1.29, "rev-vdW-DF2": 1.32, "RPBE": 1.38, "ωB97M-V on a cluster": 1.4}, "agreement": "The slab's 3 methods with dispersion span 0.03 eV, or 2% of r²SCAN+rVV10's value.", "zero_point_term_to_add_eV": {"r²SCAN+rVV10": -0.04}}, {"quantity": "saddle's energy from the gas", "definition": "The energy of the saddle less that of the reactants apart. It's negative where the saddle lies below the gas's level.", "eV": {"r²SCAN+rVV10": 0.76, "CCSD(T) on a cluster": 0.94, "HSE06-D3(BJ)": 0.67, "rev-vdW-DF2": 0.84, "RPBE": 1.49, "ωB97M-V on a cluster": 0.83}, "agreement": "The slab's 3 methods with dispersion agree on the sign, and span 0.17 eV, or 22% of r²SCAN+rVV10's value. RPBE, without dispersion, has the same sign as r²SCAN+rVV10.", "zero_point_term_to_add_eV": {"r²SCAN+rVV10": 0.0}}, {"quantity": "reverse barrier", "definition": "The energy of the saddle less that of the path's end.", "eV": {"r²SCAN+rVV10": 3.1, "CCSD(T) on a cluster": 3.32, "HSE06-D3(BJ)": 3.13, "rev-vdW-DF2": 2.97, "RPBE": 2.92, "ωB97M-V on a cluster": 3.2}, "agreement": "The slab's 3 methods with dispersion span 0.16 eV, or 5% of r²SCAN+rVV10's value.", "zero_point_term_to_add_eV": {"r²SCAN+rVV10": -0.05}}, {"quantity": "largest rise", "definition": "Each method's own largest rise from one state to a later one, between the reactants and the products, among the states that it calculated. In r²SCAN+rVV10 it's from the adsorbed complex to the saddle.", "eV": {"r²SCAN+rVV10": 1.29, "CCSD(T) on a cluster": 1.42, "HSE06-D3(BJ)": 1.29, "rev-vdW-DF2": 1.32, "RPBE": 1.49, "ωB97M-V on a cluster": 1.4}, "agreement": "The slab's 3 methods with dispersion span 0.03 eV, or 2% of r²SCAN+rVV10's value.", "zero_point_term_to_add_eV": {"r²SCAN+rVV10": -0.04}}, {"quantity": "adsorption energy", "definition": "The energy of the adsorbed complex less that of the reactants apart. It's negative where the gas binds, before it reacts. Only places near the reacting sites were searched.", "eV": {"r²SCAN+rVV10": -0.53, "CCSD(T) on a cluster": -0.48, "HSE06-D3(BJ)": -0.62, "rev-vdW-DF2": -0.48, "RPBE": 0.11, "ωB97M-V on a cluster": -0.57}, "agreement": "The slab's 3 methods with dispersion agree on the sign, and span 0.14 eV, or 26% of r²SCAN+rVV10's value. RPBE, without dispersion, has the opposite sign to r²SCAN+rVV10.", "zero_point_term_to_add_eV": {"r²SCAN+rVV10": 0.04}}, {"quantity": "reaction energy", "definition": "The energy of the path's end less that of the reactants apart. It's negative where the step releases energy. The product is the minimum in which this path ends, and may not be the lowest.", "eV": {"r²SCAN+rVV10": -2.33, "CCSD(T) on a cluster": -2.38, "HSE06-D3(BJ)": -2.46, "rev-vdW-DF2": -2.13, "RPBE": -1.43, "ωB97M-V on a cluster": -2.37}, "agreement": "The slab's 3 methods with dispersion agree on the sign, and span 0.33 eV, or 14% of r²SCAN+rVV10's value. RPBE, without dispersion, has the same sign as r²SCAN+rVV10.", "zero_point_term_to_add_eV": {"r²SCAN+rVV10": 0.05}}], "rate_constants": {"about": "log₁₀ of rates in s⁻¹ over one saddle at one site, by harmonic transition-state theory. Each takes its method's energies, and r²SCAN+rVV10's quantum vibrations of the atoms that the zero-point terms cover, with those under 50 cm⁻¹ raised to that. The spread is that of the methods with dispersion. It isn't the whole error, since tunnelling, other paths, anharmonic motion and the other atoms' entropy are left out. None is given where a barrier is too low for the theory, or from a molecule that the method binds by under 3kT. They haven't been checked against measurements, and aren't rates of growth or etching.", "tables": [{"of": "From the gas over the saddle. It's for a free site and an ideal gas at 1 Torr, and holds while adsorbed molecules mostly desorb again. None is given where they would mostly fill the site.", "rates": [{"celsius": 400, "log10_per_second": {"r²SCAN+rVV10": -4.7, "CCSD(T) on a cluster": -6.1, "HSE06-D3(BJ)": -4.0, "rev-vdW-DF2": -5.3, "RPBE": -10.1, "ωB97M-V on a cluster": -5.2}, "spread_in_decades": 2.1}, {"celsius": 600, "log10_per_second": {"r²SCAN+rVV10": -3.2, "CCSD(T) on a cluster": -4.3, "HSE06-D3(BJ)": -2.7, "rev-vdW-DF2": -3.7, "RPBE": -7.4, "ωB97M-V on a cluster": -3.6}, "spread_in_decades": 1.6}, {"celsius": 800, "log10_per_second": {"r²SCAN+rVV10": -2.3, "CCSD(T) on a cluster": -3.1, "HSE06-D3(BJ)": -1.9, "rev-vdW-DF2": -2.7, "RPBE": -5.7, "ωB97M-V on a cluster": -2.6}, "spread_in_decades": 1.2}, {"celsius": 1000, "log10_per_second": {"r²SCAN+rVV10": -1.6, "CCSD(T) on a cluster": -2.3, "HSE06-D3(BJ)": -1.2, "rev-vdW-DF2": -1.9, "RPBE": -4.5, "ωB97M-V on a cluster": -1.9}, "spread_in_decades": 1.1}]}, {"of": "From the adsorbed complex over the saddle. The molecule can desorb instead, so this doesn't rank gases by how readily they react.", "rates": [{"celsius": 400, "log10_per_second": {"r²SCAN+rVV10": 2.8, "CCSD(T) on a cluster": 1.8, "HSE06-D3(BJ)": 2.8, "rev-vdW-DF2": 2.6, "RPBE": null, "ωB97M-V on a cluster": 2.0}, "spread_in_decades": 1.0}, {"celsius": 600, "log10_per_second": {"r²SCAN+rVV10": 5.0, "CCSD(T) on a cluster": 4.2, "HSE06-D3(BJ)": 4.9, "rev-vdW-DF2": 4.8, "RPBE": null, "ωB97M-V on a cluster": 4.3}, "spread_in_decades": 0.8}, {"celsius": 800, "log10_per_second": {"r²SCAN+rVV10": 6.3, "CCSD(T) on a cluster": 5.7, "HSE06-D3(BJ)": 6.3, "rev-vdW-DF2": 6.2, "RPBE": null, "ωB97M-V on a cluster": 5.8}, "spread_in_decades": 0.6}, {"celsius": 1000, "log10_per_second": {"r²SCAN+rVV10": 7.3, "CCSD(T) on a cluster": 6.7, "HSE06-D3(BJ)": 7.2, "rev-vdW-DF2": 7.1, "RPBE": null, "ωB97M-V on a cluster": 6.8}, "spread_in_decades": 0.6}]}, {"of": "Backwards from the path's end over the saddle.", "rates": [{"celsius": 400, "log10_per_second": {"r²SCAN+rVV10": -10.2, "CCSD(T) on a cluster": -11.9, "HSE06-D3(BJ)": -10.5, "rev-vdW-DF2": -9.2, "RPBE": -8.8, "ωB97M-V on a cluster": -11.0}, "spread_in_decades": 2.7}, {"celsius": 600, "log10_per_second": {"r²SCAN+rVV10": -4.9, "CCSD(T) on a cluster": -6.2, "HSE06-D3(BJ)": -5.1, "rev-vdW-DF2": -4.2, "RPBE": -3.9, "ωB97M-V on a cluster": -5.5}, "spread_in_decades": 2.0}, {"celsius": 800, "log10_per_second": {"r²SCAN+rVV10": -1.6, "CCSD(T) on a cluster": -2.7, "HSE06-D3(BJ)": -1.8, "rev-vdW-DF2": -1.0, "RPBE": -0.8, "ωB97M-V on a cluster": -2.1}, "spread_in_decades": 1.7}, {"celsius": 1000, "log10_per_second": {"r²SCAN+rVV10": 0.6, "CCSD(T) on a cluster": -0.3, "HSE06-D3(BJ)": 0.5, "rev-vdW-DF2": 1.2, "RPBE": 1.3, "ωB97M-V on a cluster": 0.2}, "spread_in_decades": 1.5}]}]}, "notes": ["HSE06-D3(BJ)'s values, and those on a cluster that build on them, are less sure, since the program warned of the saddle and the adsorbed complex (dispersion reference change)."], "states": {"about": "All of these are r²SCAN+rVV10's, unless a key names another method. An atom's number is its place in the cell, and a bonded neighbour is any atom within about 1.3 times the sum of the covalent radii, which at a saddle can be a mere contact. Energies count from the surface before the step, with any arriving gas far away. An imaginary wavenumber is from DFT's curvature along a direction that the optimiser's model gave, so its size is a lower limit. Stiff vibrations are the harmonic ones above 1300 cm⁻¹, of the atoms around the reacting bonds alone. Bader's charges are left out where their basins were doubtful, and on a slab with covalent bonds between like atoms, where their signs can mislead. Löwdin's are on another scale, and are too positive by the electrons that their orbitals miss, as their mean shows. A slab's gap and edges are those of the whole thin slab at its k-points, surface states and underside included, so they aren't the material's own. Those points omit Γ, so they can overstate even the slab's gap, and serve only to compare states. Where a molecule has no bound empty level, its LUMO is a state of its box. The dipole is the whole cell's, and is positive where its positive end is on top.", "in_order": [{"state": "the surface before the step", "is": "a minimum", "stiff_vibrations_per_cm": [2136, 2160], "bonded_neighbours_Å": {"Si2": "Si5 2.28, Si4 2.37, Si14 2.41", "Si5": "Si2 2.28, Si17 2.32, Si3 2.34"}, "loewdin_charges_e": {"Si2": -0.14, "Si5": 0.22, "mean of all atoms": 0.04}, "gap_eV": {"r²SCAN+rVV10": 1.0, "HSE06-D3(BJ)": 1.41}, "band_edges_from_the_vacuum_eV": {"r²SCAN+rVV10": {"highest_filled": -5.14, "lowest_empty": -4.15}, "HSE06-D3(BJ)": {"highest_filled": -5.35, "lowest_empty": -3.94}}, "dipole_e_Å": -0.07}, {"state": "the arriving gas", "is": "a molecule of SiCH₆", "lengths_Å": {"Si83–C84": 1.87}, "stiff_vibrations_per_cm": [1457, 1458, 2216, 2217, 2221, 3039, 3117, 3118], "bonded_neighbours_Å": {"Si83": "H90 1.48, H89 1.48, H88 1.48, C84 1.87", "C84": "H86 1.09, H87 1.09, H85 1.09, Si83 1.87"}, "loewdin_charges_e": {"Si83": 0.74, "C84": -0.77, "mean of all atoms": 0.04}, "homo_lumo_gap_eV": {"r²SCAN+rVV10": 8.06, "HSE06-D3(BJ)": 8.33}}, {"state": "the adsorbed complex", "is": "a minimum off the path, the lowest that was found with the gas whole, which may lie at another site", "energy_eV": -0.53, "lengths_Å": {"Si83–C84": 1.85, "H89–Si5": 1.8, "Si83–Si5": 3.08}, "bonded_neighbours_Å": {"Si5": "H89 1.80, Si2 2.32, Si17 2.34, Si3 2.35", "Si83": "H90 1.48, H88 1.48, H89 1.56, C84 1.85", "C84": "H86 1.09, H87 1.09, H85 1.09, Si83 1.85", "H89": "Si83 1.56, Si5 1.80"}, "loewdin_charges_e": {"Si5": 0.24, "Si83": 0.84, "C84": -0.76, "H89": -0.1, "mean of all atoms": 0.04}, "gap_eV": {"r²SCAN+rVV10": 1.48, "HSE06-D3(BJ)": 1.91}, "dipole_e_Å": 0.38, "other_bonds_since_the_reactants": "Si5–H89 formed"}, {"state": "the path's start", "is": "a minimum", "energy_eV": -0.23, "lengths_Å": {"Si83–Si2": 3.99, "C84–Si5": 3.59, "Si83–C84": 1.87}}, {"state": "the saddle", "is": "a saddle", "energy_eV": 0.76, "lengths_Å": {"Si83–Si2": 2.78, "C84–Si5": 2.09, "Si83–C84": 2.14}, "angles_deg": {"C84–Si83–Si2": 84, "Si83–C84–Si5": 89}, "imaginary_wavenumber_per_cm": 415, "bonded_neighbours_Å": {"Si2": "Si5 2.29, Si14 2.35, Si4 2.35, Si83 2.78", "Si5": "C84 2.09, Si2 2.29, Si3 2.35, Si17 2.37", "Si83": "H88 1.48, H90 1.48, H89 1.50, C84 2.14, Si2 2.78", "C84": "H87 1.09, H86 1.10, H85 1.12, Si5 2.09, Si83 2.14"}, "loewdin_charges_e": {"Si2": -0.2, "Si5": 0.36, "Si83": 0.67, "C84": -0.76, "mean of all atoms": 0.04}, "gap_eV": {"r²SCAN+rVV10": 1.7, "HSE06-D3(BJ)": 2.12}, "dipole_e_Å": 0.11}, {"state": "the path's end", "is": "a minimum", "energy_eV": -2.33, "lengths_Å": {"Si83–Si2": 2.36, "C84–Si5": 1.89, "Si83–C84": 3.7}, "bonded_neighbours_Å": {"Si2": "Si5 2.35, Si14 2.35, Si4 2.35, Si83 2.36", "Si5": "C84 1.89, Si2 2.35, Si3 2.35, Si17 2.36", "Si83": "H88 1.48, H89 1.49, H90 1.49, Si2 2.36", "C84": "H85 1.09, H86 1.09, H87 1.09, Si5 1.89"}, "loewdin_charges_e": {"Si2": -0.03, "Si5": 0.36, "Si83": 0.39, "C84": -0.72, "mean of all atoms": 0.04}, "gap_eV": {"r²SCAN+rVV10": 2.04, "HSE06-D3(BJ)": 2.48}, "dipole_e_Å": 0.05}]}, "structures": {"about": "Positions in Å of the reacting groups and the atoms that hold them, with the vacuum along +z. The slab is periodic in its plane, so two bonded atoms may be printed a cell apart. The minima and saddles are r²SCAN+rVV10's.", "the path's start": "Si2 3.75 1.15 15.18; Si3 7.64 1.33 14.81; Si4 1.95 2.67 14.86; Si5 5.56 2.33 14.45; Si14 3.89 0.05 13.05; Si17 5.74 4.12 12.97; Si83 5.32 2.47 18.61; C84 6.06 3.89 17.64; H85 5.66 3.94 16.62; H86 5.83 4.85 18.12; H87 7.15 3.80 17.57; H88 5.81 1.16 18.11; H89 5.70 2.60 20.04; H90 3.84 2.49 18.52", "the saddle": "Si2 3.80 1.21 15.02; Si3 7.70 1.34 14.84; Si4 1.98 2.69 14.87; Si5 5.67 2.52 14.75; Si14 3.83 0.00 13.00; Si17 5.78 4.09 12.99; Si83 4.98 1.64 17.50; C84 5.65 3.47 16.61; H85 5.62 4.23 15.78; H86 4.82 3.90 17.19; H87 6.60 3.63 17.10; H88 5.59 0.30 17.32; H89 5.75 2.17 18.67; H90 3.58 1.73 17.98", "the path's end": "Si2 3.86 1.34 14.90; Si3 7.68 1.36 14.86; Si4 1.94 2.70 14.87; Si5 5.76 2.72 14.92; Si14 3.84 -0.02 12.99; Si17 5.77 4.08 13.00; Si83 3.99 0.41 17.06; C84 5.72 3.64 16.57; H85 6.44 4.46 16.60; H86 4.73 4.05 16.76; H87 5.96 2.94 17.37; H88 3.43 -0.95 17.22; H89 5.41 0.38 17.49; H90 3.25 1.33 17.97"}, "run_times": ["relaxations with the learned potential PET-MAD and D3(BJ) (82 atoms): 29 s on 8 vCPUs (AMD EPYC).", "search for the step's paths with the learned potential PET-MAD and D3(BJ) (90 atoms): 2,803 s on 16 vCPUs (AMD EPYC).", "r²SCAN+rVV10 relaxation in our DFT code, with the learned potential PET-MAD choosing the steps, 4 runs (82 to 90 atoms): 39 to 88 s each on 16 vCPUs (AMD EPYC).", "r²SCAN+rVV10 single point in our DFT code, with a search for lower electronic states, 7 runs (82 to 90 atoms): 80 to 159 s each on 16 vCPUs (AMD EPYC).", "r²SCAN+rVV10 relaxation of a molecule in our DFT code, with the learned potential PET-MAD choosing the steps (8 atoms): 19 s on 8 vCPUs (AMD EPYC).", "r²SCAN+rVV10 single point of a molecule in our DFT code, with a search for lower electronic states (8 atoms): 18 s on 8 vCPUs (AMD EPYC).", "r²SCAN+rVV10 search for saddles and their ends in our DFT code, with the learned potential PET-MAD choosing the steps (90 atoms): 529 s on 16 vCPUs (AMD EPYC).", "rev-vdW-DF2 single point of a molecule in our DFT code, with a search for lower electronic states (8 atoms): 14 s on 8 vCPUs (AMD EPYC).", "RPBE single point of a molecule in our DFT code, with a search for lower electronic states (8 atoms): 9 s on 8 vCPUs (AMD EPYC).", "HSE06-D3(BJ) single point of a molecule in our DFT code, with a search for lower electronic states (8 atoms): 14 s on 8 vCPUs (AMD EPYC).", "rev-vdW-DF2 single point in our DFT code, with a search for lower electronic states (82 atoms): 45 s on 16 vCPUs (AMD EPYC).", "RPBE single point in our DFT code, with a search for lower electronic states (82 atoms): 38 s on 16 vCPUs (AMD EPYC).", "HSE06-D3(BJ) single point in our DFT code, with a search for lower electronic states (82 atoms): 13 s on one H200.", "rev-vdW-DF2 single points on 3 structures in our DFT code, with a search for lower electronic states (90 atoms): 181 s on 16 vCPUs (AMD EPYC).", "RPBE single points on 3 structures in our DFT code, with a search for lower electronic states (90 atoms): 180 s on 16 vCPUs (Intel Xeon).", "HSE06-D3(BJ) single points on 3 structures in our DFT code, with a search for lower electronic states (90 atoms): 66 s on one H200.", "r²SCAN+rVV10 force constants by finite differences in our DFT code, 4 runs (82 to 90 atoms): 237 to 1,213 s each on 16 vCPUs (AMD EPYC, Intel Xeon).", "r²SCAN+rVV10 force constants by finite differences in our DFT code (8 atoms): 98 s on 8 vCPUs (AMD EPYC).", "single points of a molecule or a capped cluster in HSE06-D3(BJ), ωB97M-V, r²SCAN+rVV10, in a triple-zeta basis, in our DFT code, 5 runs (8 to 26 atoms): 5 to 39 s each on 8 vCPUs (AMD EPYC, Intel Xeon).", "CCSD(T) of a molecule or a capped cluster in a triple-zeta basis, with MP2 in a quadruple-zeta one, in our DFT code, 4 runs (18 to 26 atoms): 57 to 375 s each on 16 vCPUs (AMD EPYC, Intel Xeon).", "CCSD(T) of a molecule or a capped cluster in a triple-zeta basis, with MP2 in a quadruple-zeta one, in our DFT code (8 atoms): 9 s on 8 vCPUs (AMD EPYC)."]}